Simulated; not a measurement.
{"formula": "Mg4Cu3", "space_group": "P6/mmm", "property": "orbital make-up of the electronic states", "method": {"name": "r²SCAN, with Löwdin's projections of the states", "program": "our DFT code", "known_error": "In our tests on 61 crystals, our DFT code and VASP agreed within 0.05 eV on a centre and 1 point on a share nine times in ten, but another choice of orbitals often changes a share by 10 to 60% of itself, and typically moves a centre by 0.1 eV, or by 0.3 for an early metal's d and 0.7 for a metal's p."}, "notes": ["Our DFT code projects the states on free atoms' orbitals, made orthogonal by Löwdin's method, and our own script averages over energy, so counts and shares are approximate.", "A shell's centre is the mean energy of the middle 80% of its filled states, over all its element's atoms, and its marks are the means around their 10% and 90% points. Its count includes its share of the bonds, so a formally empty shell has one too.", "Energies are from the Fermi level, and states are counted down to −12 eV. A shell may have gaps between its marks, so its centre is a mean and needn't be a level. Weight in a distant band can pull a mark far out, and the centre too.", "Densities of states are of both spins, and are converged to about 5%, except beside narrow peaks and in dips. Those at the Fermi level are averaged over about 0.1 eV, so beside a steep edge they take in its tail."], "caution": "Some of these results are doubtful; see the notes after them.", "structure": {"cell": {"a": 5.002, "c": 5.297}, "sites": [["Mg", "2c", "1/3", "2/3", 0], ["Mg", "2e", 0, 0, 0.2551], ["Cu", "3g", 0.5, 0, 0.5]], "relaxed_in": "r²SCAN", "starting_structure": "a calculated one from the Alexandria database"}, "values": {"filled_shells": {"Cu 3d": {"electrons_per_atom": 9.8, "centre_eV": -2.92, "lower_mark_eV": -3.9, "upper_mark_eV": -2.0}}, "states_at_the_fermi_level_per_eV_per_atom": 0.34, "mean_states_per_eV_per_atom_in_ranges_from_the_fermi_level": {"−1.5 to 0 eV": 0.4, "−0.3 to 0 eV": 0.42, "0 to 0.3 eV": 0.27, "0 to 1.5 eV": 0.27}, "shares_at_the_fermi_level_percent": {"Cu 3d": 9, "the rest": 91}, "states_at_the_fermi_level_per_eV_per_atom_of_its_element": {"Cu 3d": 0.069}}, "ground_state": {"method": "r²SCAN", "program": "our DFT code", "energy_above_hull_meV_per_atom": 70, "magnetic_order": "none"}, "notes_on_the_results": {"notes": ["Within 1.5 eV of the Fermi level the density of states, per eV and atom and averaged over about 0.1 eV, is highest (0.46) at −0.35 eV. Within 1.5 eV of the Fermi level it is lowest (0.17) at +0.50 eV.", "The rest of the states lies in shells that aren't named, such as most elements' outer s, or in no orbital, as between the atoms. At the Fermi level it is so large that the named shells are a poor description. Most metals' empty p shells aren't projected on, so their neighbours' counts and shares take in part of that weight."]}, "run_times": {"this_property": ["Our DFT code, r²SCAN single point with density of states (7 atoms, 448 k-points, 2,925-point k-mesh for the density of states): 33 s on 4 vCPUs (Intel Xeon)."]}}